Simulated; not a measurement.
{"property": "XPS core-level shifts at a defect", "host": "zinc-blende CdTe", "formula": "CdTe", "space_group": "F-43m", "defect": "Cl on a site of Te next to a vacancy of Cd", "symbol": "Cl_Te–v_Cd(-1)", "charge": -1, "series": ["Core-level shifts of Cl in zinc-blende CdTe", "Core-level shifts of the host's atoms around a guest on a site of Te next to a vacancy of Cd in zinc-blende CdTe"], "method": "Every value is calculated by DFT, and not measured, in the plane-wave PAW program VASP 6.6.1. The cell has 216 sites, on a lattice from r²SCAN in our DFT code, with one mean-value k-point, a cutoff of 320 eV and the PAW files Cd, Cl_GW and Te_GW. The start is the lowest state of this charge in an earlier search of many sites, shapes and spins, in r²SCAN and HSE06. Its relaxation is in the meta-GGA r²SCAN, as a closed shell. That state's bonds, charges and core levels are used to choose at most three atoms, within 5.5 Å of the defect. On that structure, r²SCAN, the screened hybrid HSE06 and the GGA PBEsol give each one's binding energy as the difference of two total energies (ΔSCF), without and with a whole core hole. Its electron leaves the cell, the valence electrons relax, and the atoms and the other core electrons are held. The hole has no spin, and there is no spin–orbit coupling. Such an energy holds a constant of the PAW file, so only its shift is given, from a reference in the same supercell. Our own code aligns each cell with the perfect one by its far atoms' core levels, and takes out the potential of a charged defect's images, as Kumagai and Oba's point charges (Phys. Rev. B 89, 195205) in the crystal's calculated static permittivity. Bader charges are from critic2, with the smooth valence density summed in the whole density's basins, so they can differ from all-electron ones. The warm-ups start from neutral atoms' density, which in a charged cell draws a harmless warning from VASP's mixer (BRMIX).", "definitions": "A positive shift is to a higher binding energy. It's that between two peaks of one sample, with one Fermi level, in the limit of few defects. A defect that moves the Fermi level also moves all the peaks together, which isn't counted. A charged defect's own potential is counted, with no screening by free carriers or by a nearby defect of the other sign. The initial-state part is from the Kohn–Sham core level in the ground state, and the screening part is the rest, which is negative where the electrons screen the hole better than at the reference. The final state is the one that an SCF with a closed shell reached, and there are no satellites, widths or intensities. Few atoms lie beside a dilute defect, so a shift doesn't show that its peak could be seen. A small v is a vacancy.", "lab_check": "This method missed its lab check, whose mark was a mean miss of 25%. On 36 shifts of a host's atom with one or two known bonds changed, r²SCAN's mean miss was 0.63 eV, or 56% of the measured shifts' mean size (59% in HSE06 and 52% in PBEsol). Of the 34 that were measured at 0.3 eV or more, it gave 33 the right sign and 1 almost no shift, but it gave the smaller shift of Si–H in silicon the wrong sign. All are lines of O, C, Si, Ge or As, so no metal's line was checked, and none was measured at a lone defect in a bulk crystal. They are of the same bond at a surface, at an interface or in a film, where its strain, screening and charge differ. Our shift was too large in 13 of the 14 where our defect was charged (mostly O–H), and too small in 15 of the 22 where it was neutral. On 6 shifts between two forms of a guest, mostly in heavily doped or implanted samples, r²SCAN's mean miss was 2.55 eV (89%), with every sign right. Most of that miss is from two shifts in SiO₂ between forms of opposite charge, which it made about 2.5 times too large.", "known_error": "In our tests in r²SCAN, a cell about twice as large moved 35 shifts at 16 charged defects by a mean 0.02 eV (1.5% of their mean size) and at most 0.08, and 12 shifts at 6 neutral ones by a mean 0.04 eV (6%) and at most 0.15, at a deep defect in silicon. A cutoff of 600 eV with harder PAW files for the light elements moved 20 shifts by a mean 0.01 eV (0.7%). Like atoms' core levels in the perfect cells differ by up to 0.04 eV, and mostly by under 0.01, so a shift of under 0.1 eV means little. Searching 61 defects again, with three times the random moves, found a lower state at 7 of their 183 stable charges (4%).", "lines": [{"line": "Cl 2p", "atom": "Cl1", "which": "the defect's own Cl", "neighbours_in_r²SCAN": "3 Cd at 2.74 Å", "Bader_charge_in_r²SCAN_e": -0.67, "against": "the line of Cl_Te(+1) in the same crystal", "shift_eV": {"r²SCAN": -0.54, "HSE06": -0.54, "PBEsol": -0.47}, "agreement_between_methods": "The three methods agree on the sign. They span 0.07 eV, or 14% of their mean size.", "parts_in_r²SCAN_eV": {"initial_state": -0.66, "screening": 0.12}, "alignment_and_images_included_in_r²SCAN_eV": -0.39, "reference_sites_in_r²SCAN": [{"neighbours": "4 Cd at 2.91 to 2.95 Å", "Bader_charge_e": -0.7}], "shift_in_r²SCAN_in_a_cell_of_304_sites_eV": -0.55}, {"line": "Cd 3d", "atom": "Cd6", "which": "the Cd whose bonds the defect changes most, or one of several such, which is on or near a site of its own, 2.7 Å from the nearest part of the defect", "neighbours_in_r²SCAN": "1 Cl at 2.74 Å and 3 Te at 2.82 Å", "Bader_charge_in_r²SCAN_e": 0.7, "against": "the line of Cd in the perfect crystal", "shift_eV": {"r²SCAN": 0.07, "HSE06": 0.09, "PBEsol": 0.04}, "agreement_between_methods": "The three methods agree that it's within 0.1 eV of zero. They span 0.05 eV.", "parts_in_r²SCAN_eV": {"initial_state": -0.06, "screening": 0.13}, "alignment_and_images_included_in_r²SCAN_eV": -0.23, "reference_sites_in_r²SCAN": [{"neighbours": "4 Te at 2.84 Å", "Bader_charge_e": 0.6}], "shift_in_r²SCAN_in_a_cell_of_304_sites_eV": 0.08}, {"line": "Te 3d", "atom": "Te4", "which": "the Te whose bonds the defect changes most, or one of several such, which is on or near a site of its own, 2.5 Å from the nearest part of the defect", "neighbours_in_r²SCAN": "3 Cd at 2.77 to 2.79 Å", "Bader_charge_in_r²SCAN_e": -0.52, "against": "the line of Te in the perfect crystal", "shift_eV": {"r²SCAN": -0.74, "HSE06": -0.76, "PBEsol": -0.67}, "agreement_between_methods": "The three methods agree on the sign. They span 0.09 eV, or 12% of their mean size.", "parts_in_r²SCAN_eV": {"initial_state": -0.75, "screening": 0.01}, "alignment_and_images_included_in_r²SCAN_eV": -0.23, "reference_sites_in_r²SCAN": [{"neighbours": "4 Cd at 2.84 Å", "Bader_charge_e": -0.6}], "shift_in_r²SCAN_in_a_cell_of_304_sites_eV": -0.74}], "structure_in_r²SCAN": {"shape": "One Cl lies 0.50 Å from a 4-fold site of Te, with 3 Cd at 2.74 Å. A 4-fold site of Cd is empty, 3.34 Å from the Cl.", "largest_force_eV_per_Å": 0.02, "triplet_above_the_closed_shell_at_this_structure_and_k_point_eV": 1.6, "nearest_and_most_shifted_atoms": {"columns": "atom, x, y and z (Å from the defect's middle), Bader charge (e), and initial-state shift (eV; Cd 3d, Cl 2p and Te 3d) from its own site in the perfect crystal, or for one of the defect's own atoms from its reference", "rows": ["Cl1 0.965 -0.963 -0.964 -0.67 -0.66", "Te2 -2.432 2.431 -0.488 -0.52 -0.75", "Te3 -2.436 -0.492 2.431 -0.52 -0.75", "Te4 0.492 2.436 2.433 -0.52 -0.75", "Cd5 2.346 -2.345 0.955 +0.70 -0.06", "Cd6 2.347 0.956 -2.347 +0.70 -0.06", "Cd7 -0.958 -2.347 -2.348 +0.70 -0.05", "Te8 3.963 -0.702 -3.963 -0.59 -0.10", "Te9 3.963 -3.963 -0.700 -0.59 -0.10", "Te10 0.701 -3.963 -3.963 -0.59 -0.10", "Cd11 -4.179 1.100 -2.179 +0.58 -0.39", "Cd12 -1.101 4.177 -2.180 +0.58 -0.39", "Cd13 -1.102 -2.181 4.179 +0.58 -0.39", "Cd14 2.181 1.102 4.180 +0.58 -0.39", "Cd15 -4.182 -2.182 1.100 +0.58 -0.39", "Cd16 -4.148 4.147 0.883 +0.59 -0.42", "Cd17 2.182 4.182 1.100 +0.58 -0.39", "Cd18 -4.149 0.882 4.147 +0.58 -0.42", "Cd19 -0.883 4.149 4.149 +0.58 -0.42"]}, "references": {"Cl_Te(+1)": "One Cl lies on a 4-fold site of Te, with 4 Cd at 2.91 to 2.95 Å."}, "primitive_cell_Å": ["3.2787 -3.2787 0.0000", "-3.2787 0.0000 -3.2787", "3.2787 3.2787 0.0000"], "supercell_matrix": [[-3, -6, -3], [-3, 0, 3], [-3, 0, -3]], "nearest_image_Å": 19.7}, "run_times": ["r²SCAN relaxation in VASP, with core levels and a triplet's single point, 2 runs (215 to 216 atoms): 2,216 to 3,562 s each on 16 vCPUs (AMD EPYC, Intel Xeon).", "r²SCAN relaxation of the perfect cell in VASP, with core levels (216 atoms): 1,719 s on 16 vCPUs (AMD EPYC).", "r²SCAN single point in VASP, and its Bader charges in critic2, 3 runs (215 to 216 atoms): 1,215 to 2,111 s each on 16 vCPUs (AMD EPYC, Intel Xeon).", "r²SCAN single points without a core hole and with each, in VASP, from a semilocal warm-up, 4 runs (215 to 216 atoms): 1,744 to 6,911 s each on 16 vCPUs (AMD EPYC, Intel Xeon).", "HSE06 single point without a core hole, in VASP, from a semilocal warm-up, 3 runs (215 to 216 atoms): 5,027 to 8,183 s each on 16 vCPUs (AMD EPYC, Intel Xeon).", "HSE06 single point with a core hole, in VASP, from a semilocal warm-up, 6 runs (215 to 216 atoms): 4,794 to 8,454 s each on 16 vCPUs (AMD EPYC, Intel Xeon).", "PBEsol single points without a core hole and with each, in VASP, from a semilocal warm-up, 4 runs (215 to 216 atoms): 1,318 to 3,224 s each on 16 vCPUs (AMD EPYC, Intel Xeon).", "PBEsol single point without a core hole, in VASP, from a semilocal warm-up (216 atoms): 646 s on 16 vCPUs (Intel Xeon).", "r²SCAN relaxation in VASP, with core levels and a triplet's single point, 2 runs (303 to 304 atoms): 4,139 to 4,562 s each on 32 vCPUs (AMD EPYC, Intel Xeon).", "r²SCAN relaxation of the perfect cell in VASP, with core levels (304 atoms): 1,314 s on 32 vCPUs (Intel Xeon).", "r²SCAN single points without a core hole and with each, in VASP, from a semilocal warm-up, 4 runs (303 to 304 atoms): 2,415 to 11,115 s each on 32 vCPUs (AMD EPYC, Intel Xeon)."]}